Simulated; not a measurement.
{"title": "On chlorinated monoclinic HfO₂(-111), with 9.2 Cl per nm², one Hf atom takes 1 Br in exchange for the surface's halide", "sort": "ligand exchange", "process": "A model of a step in thermal atomic layer etching. Materials and reagents are varied systematically, so this pair needn't be a known or workable etch.", "surface": "chlorinated monoclinic HfO₂(-111), with 9.2 Cl per nm². The reacting atom is one of the top Hf atoms, chosen for its bonds to Cl. As prepared it has 4 O and 3 Cl as neighbours, of which no Cl is terminal. But the starting surface here is a rebuilt form that a search found, 0.76 eV below the prepared one in r²SCAN+rVV10, in which the Hf atom has already come out onto the surface, 3.2 Å from its site, and has 5 Cl and 1 O as neighbours. Some O and Cl have also changed sites.", "notation": "Each energy is that of its equation's right side less the left, so it's negative where energy is released. What isn't in square brackets is a gas.", "series": [{"series": "On chlorides, heavier halides and chlorinated surfaces, a metal atom takes 1 Br in exchange for the surface's halide", "what_changes": "the surface", "here": "chlorinated monoclinic HfO₂(-111), with 9.2 Cl per nm²"}, {"series": "On surfaces of HfO₂ that end in a halide, a metal atom takes 1 Br in exchange for the surface's halide", "what_changes": "the face or the site", "here": "chlorinated monoclinic HfO₂(-111), with 9.2 Cl per nm²"}, {"series": "On chlorinated monoclinic HfO₂(-111), with 9.2 Cl per nm², one Hf atom takes 1 of an anionic ligand in exchange for the surface's halide", "what_changes": "the ligand", "here": "Br"}, {"series": "On chlorinated monoclinic HfO₂(-111), with 9.2 Cl per nm², one Hf atom takes one Br after another", "what_changes": "their number", "here": 1}], "method": {"slab": "The slab was cut from the bulk crystal, with 3 trilayers, of which the lowest is held. Some of the top layer's O were each exchanged for two Cl, at places that were sought with the learned potential PET-MAD and ranked in r²SCAN+rVV10. Its back has the same ending, which is held too. For this record DFT relaxed all but the 42 held atoms of the slab's 120 (Hf₃₆O₆₀Cl₂₄), in a periodic cell of 11.87 by 12.09 Å at 114° (1.31 nm²) that is 30 Å high.", "dft": "Plane-wave PAW DFT in our DFT code, with a cutoff of 570 eV (around which the plane waves fade out), the Γ point alone, Gaussian smearing of 0.02 eV and a dipole correction. Each gas is one molecule in a box, at the same cutoff. Structures were converged on r²SCAN+rVV10's own forces, to 0.03 eV/Å unless a doubt says otherwise, by our optimiser, in which a learned potential only chooses the next point. Each energy is then a single point with a search for lower electronic states, magnetic ones included. The values in HSE06-D3(BJ), rev-vdW-DF2, RPBE and ωB97M-V are such single points on r²SCAN+rVV10's structures, and not those methods' own minima or saddles. RPBE has no dispersion term, so can put a state that dispersion binds, as it does a large adsorbed molecule, far too high.", "search": "Each changed surface was searched with the potential PET-MAD-S 1.6, learned from r²SCAN without spin, with D3(BJ) added, in 288 to 528 relaxations from random starts, short hot dynamics, ligands placed anew and hops of anions. Only forms in which every ligand is whole and bonded to the reacting atom, and no other metal atom has moved by over 1.6 Å, were counted. Those counts include a deeper search, from new starts and with more moves of anions, for the starting surface, the surface with 1 Br on its Hf atom and 1 Cl fewer and the surface without its Hf atom and 4 Cl. The prepared surface stays the start unless DFT puts another form over 0.1 eV lower. The vacancy was also searched without the limit on moves, which gained 0.1 eV at most. More starts were then made from these states' forms and their relatives' (with other ligands, or more or fewer, on this slab or a like one), and most were first relaxed and ranked with a second learned potential. Such a start led DFT to the given form of [the starting surface] and [the surface with 1 Br on its Hf atom and 1 Cl fewer]. This record's counts and times leave out that ranking, and the starts that weren't kept. Molecules' shapes and spins were searched with the learned potential OrbMol-v2. DFT relaxed the lowest one or few of each, and its own lowest is given. A lower form may exist."}, "known_errors": ["This sort missed our check against the temperatures at which chlorosilanes and TiCl₄ begin to etch fluoride powders, which tests only an order. Over 17 cases, the energy of an atom's whole removal from one flat face in r²SCAN+rVV10 put 28 of 38 like pairs (74%) in the measured order, where the mark was 75% and chance gives 50%. Those cases rest on seven slabs, and no other ligand or sort of surface was tested.", "A search with twice the effort and another seed led DFT to a form of one of the changed surfaces over 0.1 eV lower in 11 of 46 repeated cases (by up to 1.33 eV). Those repeats were made without any deeper search. On halides, slabs with 1.5 to 2.1 times the atoms changed 12 cases' energies by 0.076 eV on average (2.1% of their mean size), and by at most 0.22. VASP, on the same structures and where it found the same total moments, changed 26 cases' energies by 0.035 eV on average (1.3% of their mean size), and by at most 0.18. A finer k-mesh changed 24 cases' energies by 0.007 eV on average (0.2% of their mean size), and by at most 0.08.", "With two or more ligands on the atom, one search alone can miss a far lower form. ", "Molecules and crystals passed our check of the changes between like cases, against measured or tabulated enthalpies, which include the vibrations that these energies lack. r²SCAN+rVV10's mean errors, with their shares of the enthalpies' mean size, were 0.17 eV (5%) for 19 sublimations of halides, 0.10 eV (9%) for 13 gaseous dimers and adducts, 0.31 eV (33%) for 9 gas reactions that each exchange two to four F for Cl (half of it from InF₃ alone) and 0.33 eV (35%) for 4 reactions that form gaseous acetylacetonates. In the first two groups its values mostly lie above the enthalpies. On r²SCAN+rVV10's structures the four shares were 4, 8, 50 and 52% in HSE06-D3(BJ); 11, 10, 39 and 46% in rev-vdW-DF2; 43, 42, 41 and 53% in RPBE; 4, 5, 35 and 24% in ωB97M-V.", "Energies are electronic ones, extrapolated to no smearing, with no zero-point, thermal or entropy terms and no spin–orbit coupling. They hold for this slab and coverage, and the slab's size wasn't varied for this case.", "These are differences between minima. No barrier was calculated, nor any decomposition of the ligands, and each gas is the one written molecule, though some would condense or form larger ones."], "doubts": ["Its Cl are crowded, as close as about 3 Å, so taking one off also releases strain."], "values": [{"quantity": "energy to take up the last ligand from its acid", "definition": "[the starting surface] + HBr → [the surface with 1 Br on its Hf atom and 1 Cl fewer] + HCl", "eV": {"r²SCAN+rVV10": 0.01, "HSE06-D3(BJ)": -0.06, "rev-vdW-DF2": 0.02, "RPBE": 0.07, "ωB97M-V": -0.01}, "agreement": "The 4 methods with dispersion lie on both sides of zero, and span 0.08 eV."}, {"quantity": "energy for the atom to leave with its ligands", "definition": "[the surface with 1 Br on its Hf atom and 1 Cl fewer] → [the surface without its Hf atom and 4 Cl] + HfCl₃Br", "eV": {"r²SCAN+rVV10": 2.27, "HSE06-D3(BJ)": 2.57, "rev-vdW-DF2": 1.83, "RPBE": -0.04, "ωB97M-V": 2.53}, "agreement": "The 4 methods with dispersion agree on the sign, and span 0.74 eV, or 33% of r²SCAN+rVV10's value. RPBE, without dispersion, has the opposite sign to r²SCAN+rVV10."}, {"quantity": "energy for the atom to leave as its plain halide", "definition": "[the starting surface] → [the surface without its Hf atom and 4 Cl] + HfCl₄", "eV": {"r²SCAN+rVV10": 2.27, "HSE06-D3(BJ)": 2.53, "rev-vdW-DF2": 1.85, "RPBE": 0.02, "ωB97M-V": 2.51}, "agreement": "The 4 methods with dispersion agree on the sign, and span 0.68 eV, or 30% of r²SCAN+rVV10's value."}, {"quantity": "energy of the whole removal from this site", "definition": "[the starting surface] + HBr → [the surface without its Hf atom and 4 Cl] + HfCl₃Br + HCl", "eV": {"r²SCAN+rVV10": 2.27, "HSE06-D3(BJ)": 2.51, "rev-vdW-DF2": 1.86, "RPBE": 0.03, "ωB97M-V": 2.52}, "agreement": "The 4 methods with dispersion agree on the sign, and span 0.66 eV, or 29% of r²SCAN+rVV10's value."}], "notes": ["Around the vacancy, 1 of the surface's own O has changed site. That state's energy includes this, on which the methods can differ much."], "states": {"about": "All of these are r²SCAN+rVV10's, unless a key names another method. An atom's number is its place in the cell, and a bonded neighbour is any atom within about 1.3 times the sum of the covalent radii. A slab's gap and edges are those of the whole thin slab at its k-points, surface states and underside included, so they aren't the material's own. Where a molecule has no bound empty level, its LUMO is a state of its box. The dipole is the whole cell's, and is positive where its positive end is on top. Numbers differ from state to state. Positions are those of the reacting atom, its ligands and their bonded neighbours, or of the atoms around a vacancy, with the vacuum along +z.", "each": [{"state": "the starting surface", "formula": "Hf₃₆O₆₀Cl₂₄", "other_starts_relaxed_by_dft_lie_higher_by_eV": [0.72, 0.72, 0.75, 0.76], "bonded_neighbours_Å": {"Hf107": "O104 2.06, Cl109 2.29, Cl110 2.34, Cl120 2.50, Cl114 2.52, Cl116 2.86"}, "bonds_that_tie_it_to_the_surface_Å": {"Hf107": [2.06, 2.5, 2.52, 2.86]}, "bader_charges_e": {"Hf107": 2.5}, "gap_eV": {"r²SCAN+rVV10": 3.55, "HSE06-D3(BJ)": 4.51}, "band_edges_from_the_vacuum_eV": {"r²SCAN+rVV10": {"highest_filled": -7.9, "lowest_empty": -4.36}, "HSE06-D3(BJ)": {"highest_filled": -8.5, "lowest_empty": -4.0}}, "dipole_e_Å": -0.1, "positions_Å": "O104 6.71 9.08 15.71; Hf107 6.29 8.54 17.65; Cl109 7.94 8.76 19.23; Cl110 4.61 7.65 19.00; Cl114 7.03 6.25 16.92; Cl116 3.93 8.69 16.04; Cl120 5.54 10.93 17.63"}, {"state": "the surface with 1 Br on its Hf atom and 1 Cl fewer", "formula": "Hf₃₆O₆₀BrCl₂₃", "other_starts_relaxed_by_dft_lie_higher_by_eV": [0.72, 0.72, 0.74, 0.81, 1.0], "bonded_neighbours_Å": {"Hf107": "O104 2.06, Cl109 2.29, Cl115 2.34, Cl113 2.52, Cl119 2.87, Br120 2.64"}, "bonds_that_tie_it_to_the_surface_Å": {"Hf107": [2.06, 2.52, 2.87]}, "ligands'_bonds_to_metal_atoms_Å": ["Br: Br120–Hf101 2.88, Br120–Hf107 2.64"], "rise_from_its_starting_place_Å": 0.02, "bader_charges_e": {"Hf107": 2.47, "Br120": -0.61}, "gap_eV": {"r²SCAN+rVV10": 3.55, "HSE06-D3(BJ)": 4.51}, "band_edges_from_the_vacuum_eV": {"r²SCAN+rVV10": {"highest_filled": -7.9, "lowest_empty": -4.35}, "HSE06-D3(BJ)": {"highest_filled": -8.5, "lowest_empty": -3.99}}, "dipole_e_Å": -0.1, "positions_Å": "Hf101 5.31 10.67 14.95; O104 6.72 9.09 15.74; Hf107 6.30 8.50 17.67; Cl109 7.97 8.68 19.22; Cl113 7.03 6.22 16.90; Cl115 4.62 7.56 19.00; Cl119 3.93 8.68 16.04; Br120 5.48 11.01 17.80"}, {"state": "HBr", "formula": "HBr", "bonded_neighbours_Å": {"H1": "Br2 1.42"}, "bader_charges_e": {"H1": 0.13, "Br2": -0.13}}, {"state": "HCl", "formula": "HCl", "bonded_neighbours_Å": {"H1": "Cl2 1.28"}, "bader_charges_e": {"H1": 0.29, "Cl2": -0.29}}, {"state": "the surface without its Hf atom and 4 Cl", "formula": "Hf₃₅O₆₀Cl₂₀", "other_starts_relaxed_by_dft_lie_higher_by_eV": [0.0, 0.34, 0.34, 0.5], "bonded_neighbours_Å": {"Cl115": "Hf94 2.48, Hf101 2.60", "O104": "Hf88 1.93, Hf101 1.98", "Hf101": "O104 1.98, O98 1.98, O77 2.00, O93 2.15, O87 2.29, Cl115 2.60", "Hf94": "O99 2.06, O85 2.11, O82 2.12, O93 2.16, O73 2.22, Cl115 2.48, Cl111 2.68", "Cl108": "Hf59 2.53, Hf89 2.55", "Cl109": "Hf95 2.54, Hf100 2.62", "Hf89": "O105 2.04, O80 2.05, O85 2.20, O83 2.25, O71 2.34, Cl114 2.38, Cl108 2.55", "Hf88": "O104 1.93, O84 2.08, O92 2.14, O79 2.20, O72 2.24, O87 2.26, Cl113 2.69"}, "gap_eV": {"r²SCAN+rVV10": 3.48, "HSE06-D3(BJ)": 4.45}, "dipole_e_Å": 0.34, "positions_Å": "Hf88 2.24 9.04 14.48; Hf89 7.80 5.41 14.71; Hf94 8.46 9.37 14.71; Hf101 5.12 10.62 14.81; O104 3.85 9.27 15.52; Cl108 5.81 6.82 13.96; Cl109 3.71 5.14 16.27; Cl115 6.57 9.03 16.29"}, {"state": "HfCl₃Br", "formula": "HfBrCl₃", "bonded_neighbours_Å": {"Hf1": "Cl4 2.30, Cl2 2.30, Cl3 2.30, Br5 2.45"}, "bader_charges_e": {"Hf1": 2.35, "Cl2": -0.6, "Cl3": -0.6, "Cl4": -0.6, "Br5": -0.56}, "homo_lumo_gap_eV": {"r²SCAN+rVV10": 5.43, "HSE06-D3(BJ)": 6.28}, "positions_Å": "Hf1 7.98 8.04 7.96; Cl2 6.15 8.34 6.60; Cl3 8.28 9.91 9.25; Cl4 9.84 7.70 6.66; Br5 7.61 6.09 9.40"}, {"state": "HfCl₄", "formula": "HfCl₄", "bonded_neighbours_Å": {"Hf1": "Cl5 2.30, Cl4 2.30, Cl2 2.30, Cl3 2.30"}, "bader_charges_e": {"Hf1": 2.39, "Cl5": -0.6}}]}, "run_times": ["r²SCAN+rVV10 relaxation in our DFT code, with the learned potential PET-MAD choosing the steps, 23 runs (115 to 120 atoms): 47 to 248 s each on 16 vCPUs (AMD EPYC, AMD EPYC 9755, Intel Xeon).", "r²SCAN+rVV10 single point in our DFT code, with a search for lower electronic states, 23 runs (115 to 120 atoms): 109 to 529 s each on 16 vCPUs (AMD EPYC, AMD EPYC 9755, Intel Xeon).", "search for low forms with the learned potential PET-MAD and D3(BJ), 4 runs (115 to 120 atoms): 736 to 2,936 s each on 16 vCPUs (AMD EPYC, Intel Xeon).", "search for low forms with the learned potential PET-MAD and D3(BJ), 3 runs (115 to 120 atoms): 1,703 to 2,134 s each on 32 vCPUs (AMD EPYC, Intel Xeon).", "rev-vdW-DF2 single point in our DFT code, with a search for lower electronic states, 4 runs (115 to 120 atoms): 59 to 175 s each on 16 vCPUs (AMD EPYC, AMD EPYC 9755).", "RPBE single point in our DFT code, with a search for lower electronic states, 4 runs (115 to 120 atoms): 42 to 152 s each on 16 vCPUs (AMD EPYC, AMD EPYC 9755).", "HSE06-D3(BJ) single point in our DFT code, with a search for lower electronic states, 2 runs (120 atoms): 22 s each on one H100.", "ωB97M-V single point in our DFT code, with a search for lower electronic states, 2 runs (120 atoms): 77 s each on one H100.", "search for a molecule's low forms with the learned potential OrbMol-v2, 4 runs (2 to 5 atoms): 9 to 13 s each on 8 vCPUs (AMD EPYC, Intel Xeon).", "r²SCAN+rVV10 relaxation of a molecule in our DFT code, with the learned potential OrbMol-v2 choosing the steps, 4 runs (2 to 5 atoms): 13 to 52 s each on 16 vCPUs (AMD EPYC, Intel Xeon).", "r²SCAN+rVV10 single point of a molecule in our DFT code, with a search for lower electronic states, 4 runs (2 to 5 atoms): 36 to 114 s each on 8 vCPUs (AMD EPYC, Intel Xeon).", "rev-vdW-DF2 single point of a molecule in our DFT code, with a search for lower electronic states, 4 runs (2 to 5 atoms): 19 to 89 s each on 8 vCPUs (AMD EPYC, Intel Xeon).", "RPBE single point of a molecule in our DFT code, with a search for lower electronic states, 4 runs (2 to 5 atoms): 9 to 51 s each on 8 vCPUs (AMD EPYC, Intel Xeon).", "HSE06-D3(BJ) single point of a molecule in our DFT code, with a search for lower electronic states, 2 runs (2 atoms): 17 to 21 s each on 8 vCPUs (AMD EPYC).", "ωB97M-V single point of a molecule in our DFT code, with a search for lower electronic states, 2 runs (2 atoms): 59 to 60 s each on 8 vCPUs (AMD EPYC).", "HSE06-D3(BJ) single point in our DFT code, with a search for lower electronic states (115 atoms): 23 s on one H200.", "ωB97M-V single point in our DFT code, with a search for lower electronic states (115 atoms): 60 s on one H200.", "HSE06-D3(BJ) single point of a molecule in our DFT code, with a search for lower electronic states (5 atoms): 53 s on 16 vCPUs (AMD EPYC 9755).", "ωB97M-V single point of a molecule in our DFT code, with a search for lower electronic states (5 atoms): 71 s on 16 vCPUs (AMD EPYC).", "HSE06-D3(BJ) single point of a molecule in our DFT code, with a search for lower electronic states (5 atoms): 12 s on one H100.", "ωB97M-V single point of a molecule in our DFT code, with a search for lower electronic states (5 atoms): 16 s on one H200.", "HSE06-D3(BJ) single point in our DFT code, with a search for lower electronic states (115 atoms): 547 s on 16 vCPUs (AMD EPYC).", "ωB97M-V single point in our DFT code, with a search for lower electronic states (115 atoms): 2,744 s on 16 vCPUs (AMD EPYC)."]}